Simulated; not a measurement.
{"formula": "EuIr2", "space_group": "Fd-3m", "property": "optical response and colour of a metal", "method": {"name": "r²SCAN", "program": "dft", "known_error": "In our tests on 21 metals, its reflectance near 633 nm missed the measured one by 4 percentage points in the median, but by 19 to 28 in copper, TiN and AuAl₂, and in an earlier test by 38 in VN."}, "notes": ["The spectrum is that of independent particles, without local fields or spin–orbit coupling. The free electrons' damping isn't calculated, but taken as 0.1 eV. The transitions between bands are smeared by 0.1 eV, and their lifetimes, which would smooth peaks and dips, are left out.", "A reflectance is a flat surface's at normal incidence, and the colour is that of its mirror reflection in daylight. They and ε are means over polarisations. The film is free-standing and has that mean ε, and the sunlight is AM1.5G. The sphere is far smaller than the wavelength, and a value for a range is a mean over photon energy.", "These are the figures of the magnetic order that is given, and can change much with that order. The plasma energy and colour can be far off if the moments are false. r²SCAN misplaces the f levels of Eu, so the transitions from or to them are unreliable.", "The lowest plasmon is taken as the first energy at which ε₁ rises through zero with an ε₂ under 2, or under 5 if that zero is sharp. The strongest peak of energy loss can lie far higher. Over 8 eV ε₁ often grazes zero, so the plasmon can be many eV wide, and another zero could have counted. Its energy hasn't been tested against measurement.", "The remaining notes are on the crystal's structure and ground state.", "r²SCAN puts Eu's filled 4f levels too high, which narrows the gap of a compound of divalent Eu or closes it, and its volume can be 5% too small. It also binds trivalent Eu too weakly, by about 0.6 eV for each Eu atom beyond its usual error, in our test against measurement.", "r²SCAN can give a metal moments that are too large, or that the real one lacks, and can choose the wrong order."], "values": {"unscreened_plasma_energy_of_free_electrons_eV": 3.66, "lowest_plasmon_eV": 12.87, "interband_onset_eV": null, "reflectance_percent": {"450 nm": 63, "550 nm": 70, "633 nm": 69, "650 nm": 68}, "permittivity_at_633_nm": {"ε1": -12, "ε2": 40}, "interband_ε2": {"0.5 eV": 71, "0.75 eV": 55, "1 eV": 54, "1.25 eV": 42, "1.5 eV": 51, "2 eV": 38, "3 eV": 13, "5 eV": 7.2}, "plasmonic_quality_−ε1/ε2_at_633_nm": 0.3, "colour_CIELAB": {"L*": 87, "a*": -2, "b*": 5, "C*": 6}, "sunlight_absorbed_by_an_opaque_piece_percent": 33, "daylight_through_a_10_nm_film_percent": 14, "absorption_of_a_small_sphere_in_water_um2_per_um3": {"400 to 700 nm": 12, "700 to 1350 nm": 3.0}, "mean_interband_ε2_from_800_to_2500_nm": 52}, "structure": {"origin_choice": 2, "cell": {"a": 7.616}, "sites": [["Eu", "8a", 0.125, 0.125, 0.125], ["Ir", "16d", 0.5, 0.5, 0.5]], "relaxed_in": "r²SCAN", "starting_structure": "a calculated one from the Materials Project"}, "ground_state": {"method": "r²SCAN", "program": "dft", "energy_above_hull_meV_per_atom": 0, "magnetic_order": "ferromagnetic"}, "notes_on_the_results": {"notes": ["The mean ε₁ first rises through zero at 0.70 eV, but with an ε₂ of 59 that is too damped to count as a plasmon. The lowest zero that is sharp, or has little loss, is the plasmon at 12.87 eV.", "The mean ε₂ of the transitions between bands is already over 1 at 0.3 eV, the lowest energy that is looked at, so no onset is given. A clear window, in which it stays under 1 just above the plasmon, is looked for only where the plasmon lies under 5 eV.", "The absorption of a small sphere of it in water has no strong, clear peak between 0.5 and 5 eV, but rises to 74 μm² per μm³ by 5 eV. The sphere's plasmon needs ε₁ near −3.5 and a small ε₂."]}, "run_times": {"this_property": ["r²SCAN single point with independent-particle optics (6 atoms, 1,024 k-points, 77 empty bands, spin-polarised): 12 min on 4 vCPUs (AMD EPYC)."]}}